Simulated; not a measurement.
{"formula": "La8Ru2C", "space_group": "C2/m", "property": "electric field gradients and quadrupole couplings", "method": {"name": "r²SCAN", "program": "dft", "known_error": "These runs use the DFT code's usual PAW data, as the ground state did."}, "notes": ["The gradients are for atoms at rest. Vzz is the tensor's principal value of largest size. A coupling is the size of eQVzz/h, for the isotope's tabulated quadrupole moment Q (Stone, IAEA, INDC(NDS)-0833, 2021). A site's number counts its element's sites in the structure's order.", "The gradients are those of the magnetic state, whose order, uneven filling of the orbitals or slight distortion can give a site a gradient or an asymmetry that the structure's symmetry forbids. Where it makes a site's atoms differ, the largest is given. An NQR line leaves out the hyperfine field of that order, which would split it."], "caution": "Some of these results are doubtful; see the notes after them.", "structure": {"cell": {"a": 19.327, "b": 3.877, "c": 9.06, "beta": 91.41}, "sites": [["La", "4i", 0.1009, 0, 0.5382], ["La", "4i", 0.1358, 0, 0.9554], ["La", "4i", 0.2728, 0, 0.6685], ["La", "4i", 0.4838, 0, 0.8045], ["Ru", "4i", 0.3469, 0, 0.2849], ["C", "2a", 0, 0, 0]], "relaxed_in": "r²SCAN", "starting_structure": "a calculated one from the Alexandria database"}, "values": {"sites": {"La1": {"Vzz_1e21_V_per_m2": 3.9, "asymmetry": 0.71, "Vzz_axis": "at 46° to its shortest bond (to Ru)", "isotope": "139La", "quadrupole_coupling_size_MHz": 19.4, "highest_NQR_line_MHz": 3.94}, "La2": {"Vzz_1e21_V_per_m2": -11.4, "asymmetry": 0.51, "Vzz_axis": "towards a neighbouring C", "isotope": "139La", "quadrupole_coupling_size_MHz": 56.6, "highest_NQR_line_MHz": 11.8}, "La3": {"Vzz_1e21_V_per_m2": 4.22, "asymmetry": 0.06, "Vzz_axis": "at 65° to its shortest bond (to Ru)", "isotope": "139La", "quadrupole_coupling_size_MHz": 21.0, "highest_NQR_line_MHz": 4.5}, "La4": {"Vzz_1e21_V_per_m2": 9.31, "asymmetry": 0.27, "Vzz_axis": "at 87° to its shortest bond (to C)", "isotope": "139La", "quadrupole_coupling_size_MHz": 46.4, "highest_NQR_line_MHz": 9.86}, "Ru": {"Vzz_1e21_V_per_m2": -9.6, "asymmetry": 0.19, "isotope": "101Ru", "quadrupole_coupling_size_MHz": 107, "highest_NQR_line_MHz": 31.8}, "C": {"Vzz_1e21_V_per_m2": 0.18, "asymmetry": 0.06}}}, "ground_state": {"method": "r²SCAN", "program": "dft", "energy_above_hull_meV_per_atom": 87, "magnetic_order": "ferromagnetic"}, "notes_on_the_results": {"notes": ["At Ru and C, a coarser mesh of k-points may change the gradient by up to a quarter, or by 0.04 × 10²¹ V/m² where it is small.", "The remaining notes are on the crystal's structure and ground state.", "Started from a learned potential's guess instead, DFT relaxes the crystal into another form, with space group C2/m and 31.74 Å³ per atom, which is 14 meV per atom lower, and which the energy above the hull doesn't count.", "DFT often gives a metal weak moments that the real one lacks, so this one's may not be real."]}, "run_times": {"this_property": ["r²SCAN single point with electric field gradients (11 atoms, 576 k-points, spin-polarised): 6.5 min on 16 vCPUs (Intel Xeon).", "r²SCAN single point with electric field gradients on a coarser k-mesh as a check (11 atoms, 270 k-points, spin-polarised): 4.0 min on 16 vCPUs (Intel Xeon).", "Together these used 2.8 vCPU-hours."]}}